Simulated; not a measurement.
{"formula": "Na3In3GeO8", "space_group": "R-3m", "property": "spin–orbit splittings at the band edges", "method": {"name": "r²SCAN with spin–orbit coupling", "program": "dft", "known_error": "In our tests on 11 semiconductors with no atom heavier than tellurium, r²SCAN's split-off energies were typically 5% under the measured ones (in Carrier and Wei, arXiv:cond-mat/0403409), while its gaps are usually too narrow, and its spin splittings have had only one test against measurement (Sakano et al., arXiv:1205.3005)."}, "notes": ["The bands, and so the gap, were made self-consistent with spin–orbit coupling, with no atom moved.", "The crystal has an inversion, which with time reversal keeps every level twofold, so no band's spins are split.", "The remaining notes are on the crystal's structure and ground state.", "The gap in r²SCAN is typically 20 to 30% too narrow, by our tests."], "values": {"r²SCAN_gap_without_the_coupling_eV": 2.77, "r²SCAN_gap_with_the_coupling_eV": 2.77, "valence_top_at": "Γ", "conduction_bottom_at": "Γ", "valence_spin_splitting_meV": 0, "valence_spin_splitting_coefficient_α_eV_Å": 0, "conduction_spin_splitting_meV": 0, "conduction_spin_splitting_coefficient_α_eV_Å": 0}, "structure": {"cell": {"a": 6.32, "c": 16.417}, "sites": [["Na", "9d", 0.5, 0, 0.5], ["In", "9e", 0.5, 0, 0], ["Ge", "3a", 0, 0, 0], ["O", "6c", 0, 0, 0.2629], ["O", "18h", 0.1483, 0.8517, 0.0651]], "relaxed_in": "r²SCAN", "starting_structure": "a calculated one from the Alexandria database"}, "ground_state": {"method": "r²SCAN", "program": "dft", "energy_above_hull_meV_per_atom": 34, "magnetic_order": "none"}, "notes_on_the_results": {"notes": ["Without the coupling, the valence edge at Γ has three levels within 45 meV. With it, the second pair of levels there lies 44 meV lower than the first, and the third 46 meV lower. The closest fit to one threefold level has a split-off energy of 3.1 meV. That doesn't count as a value, since unrelated levels can fit so small an energy by chance.", "Without the coupling, the conduction edge isn't a threefold level that lies clear of the other bands, so it gets no split-off energy."]}, "run_times": {"this_property": ["r²SCAN+SOC single point with band energies (15 atoms, 4×4×4 k-mesh, with a search for the band edges over many further k-points): 16 s on 16 vCPUs (Intel Xeon)."]}}